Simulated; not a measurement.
{"formula": "BaPdSn2Si", "space_group": "I4mm", "property": "Bader charges", "method": {"name": "r²SCAN, with Bader's analysis of the density", "program": "our DFT code", "known_error": "In our tests on over 100 crystals, our DFT code's and VASP's mean charges of an element differed by 0.01 e in the median, and by about 0.3 e at most, in perchlorates, where our DFT code's match a calculation with all the electrons."}, "notes": ["A Bader charge is not an oxidation state: in a salt it's usually smaller, and in an alloy it also counts how the atoms share the space.", "Our own script averages the atoms' charges, and gives any maximum of the density on a bond between two like atoms of a non-metal or metalloid to those atoms.", "Electrons between the atoms, as in an electride, count as an atom's unless the density has a maximum there.", "The values leave out spin–orbit coupling."], "structure": {"cell": {"a": 4.753, "c": 10.87}, "sites": [["Ba", "2a", 0, 0, 0], ["Pd", "2a", 0, 0, 0.368], ["Sn", "4b", 0, 0.5, 0.2441], ["Si", "2a", 0, 0, 0.5899]], "relaxed_in": "r²SCAN", "starting_structure": "a calculated one from the Open Quantum Materials Database"}, "values": {"mean_charges_e": {"Ba": 1.25, "Pd": -0.91, "Sn": 0.04, "Si": -0.42}, "mean_basin_volumes_Å3": {"Ba": 25.9, "Pd": 23.6, "Sn": 25.1, "Si": 23.0}}, "ground_state": {"method": "r²SCAN", "program": "our DFT code", "energy_above_hull_meV_per_atom": 45, "magnetic_order": "none"}, "run_times": {"this_property": ["Our DFT code, r²SCAN single point with Bader charges (5 atoms, 864 k-points): 21 s on 4 vCPUs (AMD EPYC)."]}}